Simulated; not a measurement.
{"formula": "K5ClF4", "space_group": "R-3m", "property": "band gap", "method": {"name": "HSE06, without phonons or spin–orbit coupling, but for the values that name the coupling", "program": "dft"}, "structure": {"cell": {"a": 3.892, "c": 47.742}, "sites": [["K", "3a", 0, 0, 0], ["K", "6c", 0, 0, 0.2093], ["K", "6c", 0, 0, 0.3952], ["Cl", "3b", 0, 0, 0.5], ["F", "6c", 0, 0, 0.0929], ["F", "6c", 0, 0, 0.3024]], "relaxed_in": "r²SCAN", "starting_structure": "a calculated one from the Alexandria database"}, "values": {"band_gap_eV": 6.06, "gap_type": "direct", "valence_top_at": "Γ", "conduction_bottom_at": "Γ", "least_direct_gap_eV": 6.06, "band_gap_with_spin_orbit_eV": 6.02}, "ground_state": {"method": "r²SCAN", "program": "dft", "energy_above_hull_meV_per_atom": 27, "band_gap_eV": 5.22, "magnetic_order": "none"}, "notes_on_the_results": {"notes": ["The gap with spin–orbit coupling is HSE06's, less the 0.04 eV that the coupling takes from the gap in r²SCAN on this structure."], "on_the_method": {"known_error": "In our tests on 19 halides to which it gave over 6 eV, HSE06 was 2 eV narrower than the measured gap on average."}}, "run_times": {"this_property": ["HSE06 single point with band energies (10 atoms, 25 k-points, bands at 3 k-points): 9 s on 16 vCPUs (Intel Xeon).", "r²SCAN+SOC single point with band energies (10 atoms, 49 k-points, with a search for the band edges over many further k-points): 11 s on 16 vCPUs (Intel Xeon).", "Together these used 5.3 vCPU-minutes.", "Of these, the runs added for a study of the band edges with spin–orbit coupling (methods run: r²SCAN+SOC) used 2.9 vCPU-minutes.", "A calculation may also rest on runs that weren't added for it."]}}